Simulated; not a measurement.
{"property": "adsorption energy", "adsorbate": "SiH(NMe2)3", "adsorbate_name": "tris(dimethylamino)silane", "adsorbate_formula": "C6H19N3Si", "surface": "bare Pt(111)", "series": ["Adsorption of the dimethylaminosilanes on bare Pt(111), changing the number of amino groups", "Adsorption of SiH(NMe2)3 on the close-packed faces of bare metals, changing the metal"], "definition": "The energy of the slab with one adsorbate, less those of the relaxed clean slab and the free adsorbate, so that a negative one means binding. It has no zero-point, thermal or spin–orbit term.", "method": "Plane-wave PAW DFT, with a dipole correction and Gaussian smearing of 0.2 eV, extrapolated to none. r²SCAN+rVV10 relaxed the slabs at a cutoff of 570 eV with a Γ-centred 3×3 mesh. rev-vdW-DF2 and vdW-DF2 each relaxed the lowest structure and its references again, with no search of its own (so a looser form may be lower in it) and with the slab scaled to its own lattice, at 510 eV (570 for vdW-DF2). The free adsorbate is in a box, at Γ with 0.01 eV of smearing, relaxed from a conformer that the learned potential OrbMol chose. The DFT code's cutoffs are the middle of a smooth edge, and its single points have its search for lower electronic states. The slab's runs have no spin.", "slab": "The slab was cut from the bulk crystal, with 4 atomic layers. The lowest 2 are held at the bulk's places. Its cell has 64 Pt, and one adsorbate on one side, which is 0.94 per nm².", "search": "The learned potential PET-MAD with D3 and another learned potential proposed poses from 240 starts and 48 further moves. DFT took a few steps in 16 trials, and went on to relax 3. The search was for the whole molecule, and didn't look for its reactions, whose products may lie much lower. Starts were put in contact, so a barrier may lie between the gas and a structure here.", "known_errors": "Against 16 measured energies of NH₃ and small organic molecules on Cu, Ag, Au and Pt, r²SCAN+rVV10 failed our check. It missed them by 0.22 eV on average (31% of their mean), always binding too strongly, and changes between like cases by 0.22 eV (42%). The other methods' errors in the energies were 11% in rev-vdW-DF2, 34% in vdW-DF2 and 55% in RPBE (4 cases). None of those adsorbates had Si. Against the RPA on its own structures, on Cu, Ru, Mo and TiN, r²SCAN+rVV10 bound molecules more strongly by 0.42 eV on average (44%, in 38 cases), and atoms and radicals by 0.45 eV (12%, in 17). rev-vdW-DF2 did so by 21% and 13%. In 70 random cases, two searches that were at least as thorough as this one differed by over 0.05 eV in five (by up to 1.2 eV, or about 50%), and in a sixth only one of them found a minimum with the molecule whole. So a lower structure is missed in a few per cent or more. In 25 cases, 1.3 to 2 times the area moved the energy by 0.02 eV on average (1%), and 0.19 at most. On ten metallic faces two more held layers moved CO's and O's energies by 0.06 eV on average (2%), and by 0.13 at most.", "notes": ["The energies here count from the unsheared slab, with the crystal's own stacking."], "adsorption_energy_eV": {"r²SCAN+rVV10": -2.07, "rev-vdW-DF2": -1.71, "vdW-DF2": -1.32}, "agreement": "The 3 functionals agree on the sign. They span 0.75 eV, or 36% of r²SCAN+rVV10's value.", "lower_product_from_another_start": {"about": "So in r²SCAN+rVV10 the whole adsorbate is at best metastable. The barrier to this wasn't calculated and may be high, and other products may lie lower.", "binding": "It is split into C6H18N3Si (bonded to the surface's Pt) and H (bonded to the surface's Pt). Within the adsorbate 1 Si–H bond opened.", "energy_from_the_same_zero_eV": {"r²SCAN+rVV10": -3.58, "rev-vdW-DF2": -2.99, "vdW-DF2": -1.67}}, "log10_of_the_desorption_rate_per_s": {"about": "Only an estimate, which takes the binding energy for the barrier. Its prefactor of 1e16 per second is assumed, and could be off by two or three powers of ten. Each 0.1 eV of error in the energy is about another, and r²SCAN+rVV10 mostly binds too strongly, so the true rate is probably higher, and may lie outside the range. A reaction may come first.", "150 °C": {"r²SCAN+rVV10": -9, "range_over_the_functionals": [-9, 0]}, "300 °C": {"r²SCAN+rVV10": -2, "range_over_the_functionals": [-2, 4]}}, "in_r²SCAN+rVV10": {"geometry": {"about": "A bond here is a distance within 0.4 Å of the sum of two covalent radii, or 0.3 Å with H.", "binding": "1 of its H is bonded to 1 Pt of the surface.", "bonds_to_the_surface": {"adsorbate H (which had bonds to 1 Si) to surface Pt": {"ang": [1.64], "bond_index_ICOBI": [0.3]}}, "height_of_its_lowest_C_over_the_outermost_Pt_ang": 3.17, "its_most_changed_bonds_free_and_adsorbed_ang": {"Si–H": [[1.49, 1.66]], "Si–N": [[1.718, 1.691], [1.716, 1.691], [1.713, 1.691]], "C–H": [[1.097, 1.109], [1.097, 1.109], [1.099, 1.109], [1.101, 1.095]]}, "largest_move_in_the_slab_but_for_H_ang": {"Pt": 0.1}, "shortest_distance_to_its_periodic_images_ang": 4.98}, "parts_of_the_energy_eV": {"straining_the_slab": 0.05, "straining_the_adsorbate": 0.5, "between_its_periodic_images_without_the_slab": -0.02, "joining_the_two_in_those_shapes": -2.6}, "rVV10's_term_within_the_whole_eV": -0.87, "bader_charges_e": {"net_on_the_adsorbate's_atoms": 0.46, "at_its_closest_bonds_before_and_after": {"adsorbate H (which had bonds to 1 Si)": [-0.72, -0.41], "surface Pt": [-0.05, -0.02]}}, "dipole_of_the_free_adsorbate_debye": 0.69, "work_function_clean_and_covered_eV": [5.82, 3.98], "d_band_centre_of_the_clean_site_from_the_fermi_level_eV": {"Pt": -2.36}, "other_relaxed_structures": [{"binding": "2 of its N are each bonded to 1 Pt of the surface.", "closest_bonds": ["adsorbate N (which had bonds to 2 C and 1 Si) to surface Pt, 2.21 Å", "adsorbate N (which had bonds to 2 C and 1 Si) to surface Pt, 2.23 Å"], "energy_from_the_same_zero_eV": -1.92}], "structure": {"about": "In Å, from the slab's nearest atom, with z along the outward normal.", "cell_ang": [[11.102, 0.0, 0.0], [-5.551, 9.615, 0.0], [0.0, 0.0, 28.0]], "adsorbate": ["Si -0.01 0.00 3.30", "H 0.00 0.00 1.64", "C -2.66 -0.57 3.08", "N -1.63 0.25 3.70", "C -2.15 1.52 4.19", "H -3.43 -0.82 3.81", "H -2.24 -1.49 2.67", "H -3.15 -0.03 2.25", "H -1.37 2.07 4.71", "H -2.96 1.33 4.90", "H -2.54 2.13 3.37", "C 0.83 2.58 3.09", "N 1.02 1.28 3.71", "C 2.37 1.10 4.21", "H -0.17 2.69 2.67", "H 1.55 2.74 2.25", "H 1.00 3.38 3.82", "H 3.11 1.13 3.39", "H 2.46 0.14 4.72", "H 2.61 1.90 4.91", "C -0.25 -2.61 4.20", "N 0.59 -1.53 3.70", "C 1.81 -2.01 3.09", "H -1.12 -2.21 4.72", "H 0.33 -3.22 4.90", "H -0.58 -3.26 3.38", "H 1.59 -2.71 2.25", "H 2.40 -1.19 2.67", "H 2.42 -2.56 3.82"], "nearest_atoms_of_the_slab": ["Pt 0.00 0.00 0.00", "Pt -2.81 0.00 -0.11", "Pt 1.40 -2.43 -0.11", "Pt 1.41 2.43 -0.11", "Pt -1.40 2.42 -0.10", "Pt -1.40 -2.43 -0.10", "Pt 2.80 0.00 -0.10", "Pt -5.56 0.00 -0.09", "Pt 2.78 4.81 -0.09", "Pt 2.78 -4.81 -0.09", "Pt -4.17 -2.41 -0.10", "Pt 0.00 4.81 -0.10", "Pt 4.17 -2.41 -0.10", "Pt -4.17 2.41 -0.08", "Pt 0.00 -4.82 -0.08", "Pt 4.17 2.40 -0.08"]}}, "as_the_other_functionals_relaxed_it": {"rev-vdW-DF2": {"lattice_longer_by_percent": 0.7, "bond_from_its_H_to_Pt_ang": 1.68}, "vdW-DF2": {"lattice_longer_by_percent": 4.9, "bond_from_its_H_to_Pt_ang": 1.74}}, "orbital_levels_from_the_vacuum_eV": {"about": "An empty level within 1.2 eV of the vacuum is left out.", "r²SCAN+rVV10": {"free_adsorbate": {"highest_filled": -4.91}}}, "runs_below": "They are those on the slab with its adsorbate, and any that ran out of memory. The references' had like inputs, and are left out with their warnings. The first steps were stopped after six on purpose, which the DFT code can call a failure.", "run_times": ["relaxations with a learned potential, and not DFT (93 atoms): 40 s on one shared H100.", "search for poses with the learned potential PET-MAD-S 1.6.0 and D3 (93 atoms): 1,351 s on 16 vCPUs (Intel Xeon).", "r²SCAN+rVV10 first steps from several poses in the DFT code, 5 runs (93 atoms): 930 to 3,810 s each on 8 vCPUs (AMD EPYC, Intel Xeon).", "r²SCAN+rVV10 relaxation, 2 runs (93 atoms): 297 to 707 s each on 8 vCPUs (AMD EPYC, Intel Xeon).", "r²SCAN+rVV10 single point, 3 runs (93 atoms): 421 to 883 s each on 8 vCPUs (AMD EPYC, Intel Xeon).", "rev-vdW-DF2 relaxation, 2 runs (93 atoms): 604 to 794 s each on 8 vCPUs (AMD EPYC, Intel Xeon).", "rev-vdW-DF2 single point, 2 runs (93 atoms): 133 to 220 s each on 8 vCPUs (Intel Xeon).", "vdW-DF2 relaxation, 2 runs (93 atoms): 417 to 1,835 s each on 8 vCPUs (AMD EPYC, Intel Xeon).", "vdW-DF2 single point, 2 runs (93 atoms): 122 to 148 s each on 16 vCPUs (Intel Xeon)."]}